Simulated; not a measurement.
{"formula": "Pd6AuGa2", "space_group": "Fmmm", "property": "plasma frequency and Fermi velocity", "method": {"name": "r²SCAN", "program": "The DFT code and BoltzTraP2 26.3.1", "known_error": "In our tests on 28 metals, its plasma frequencies missed the measured ones by 13% in the median and were mostly too high, most of all in the magnets Fe and FeSn, at 1.7 and 2.6 times the measured."}, "notes": ["BoltzTraP2 interpolated the bands from 259 irreducible k-points. The sums over the Fermi surface are at 300 K, without spin–orbit coupling. The plasma frequency is Drude's, unscreened. All electrons are taken to have one mean free path λ, which isn't calculated. Correlations that make electrons heavier are left out."], "values": {"plasma_frequency_eV": 5.87, "rms_fermi_velocity_1e5_m_per_s": 7.68, "resistivity_times_mean_free_path_1e-16_ohm_m2": 11.7, "lowest_plasma_frequency_eV": 5.49, "highest_plasma_frequency_eV": 6.36, "resistivity_times_mean_free_path_along_best_axis_1e-16_ohm_m2": 10.5, "resistivity_times_mean_free_path_along_worst_axis_1e-16_ohm_m2": 12.5}, "structure": {"cell": {"a": 4.219, "b": 10.173, "c": 12.616}, "sites": [["Pd", "8h", 0, 0.3339, 0], ["Pd", "16m", 0, 0.1521, 0.1752], ["Au", "4a", 0, 0, 0], ["Ga", "8i", 0, 0, 0.3434]], "relaxed_in": "r²SCAN", "starting_structure": "a calculated one from the Alexandria database"}, "ground_state": {"method": "r²SCAN", "program": "dft", "energy_above_hull_meV_per_atom": 57, "magnetic_order": "none"}, "notes_on_the_results": {"notes": ["The plasma frequency is 6.36 eV along b, 5.72 along c and 5.49 along a, with a root mean square of 5.87. On their own k-mesh, these sums have 0.34 states per eV and atom at the Fermi level.", "The resistivity times λ is 10.5 × 10⁻¹⁶ Ω m² along b, 12.2 along a and 12.5 along c, with a harmonic mean of 11.7."]}, "run_times": {"this_property": ["r²SCAN single point with band energies, 3 runs (9 atoms, 375 k-points): from 10 s (bands at 121 k-points) to 21 s (bands at 259 k-points) on 16 vCPUs, summing to 50 s.", "BoltzTraP2, band interpolation and Boltzmann transport, 2 runs (9 atoms, 5 bands): 9 s (259 irreducible k-points) and 10 s (121 irreducible k-points) on 4 vCPUs (AMD EPYC).", "Together these used 15 vCPU-minutes."]}}